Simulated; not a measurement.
{"formula": "KNaYCl5", "space_group": "C2/c", "property": "band gap", "method": {"name": "HSE06, without phonons or spin–orbit coupling, but for the values that name the coupling", "program": "dft"}, "values": {"band_gap_eV": 6.23, "gap_type": "direct", "valence_top_at": "Γ", "conduction_bottom_at": "Γ", "least_direct_gap_eV": 6.23, "band_gap_with_spin_orbit_eV": 6.22}, "structure": {"cell": {"a": 8.28, "b": 12.473, "c": 9.584, "beta": 106.32}, "sites": [["K", "4e", 0, 0.3614, 0.25], ["Na", "4e", 0, 0.6762, 0.25], ["Y", "4a", 0, 0, 0], ["Cl", "4e", 0, 0.0945, 0.25], ["Cl", "8f", 0.1274, 0.1823, 0.6121], ["Cl", "8f", 0.1882, 0.4368, 0.9705]], "relaxed_in": "r²SCAN+rVV10", "starting_structure": "a calculated one from the Alexandria database"}, "ground_state": {"method": "r²SCAN+rVV10", "program": "dft", "energy_above_hull_meV_per_atom": 66, "band_gap_eV": 5.31, "magnetic_order": "none"}, "notes_on_the_results": {"notes": ["The gap with spin–orbit coupling is HSE06's, less the 0.01 eV that the coupling takes from the gap in r²SCAN on this structure."], "on_the_method": {"known_error": "In our tests on 19 halides to which it gave over 6 eV, HSE06 was 2 eV narrower than the measured gap on average."}}, "run_times": {"this_property": ["HSE06 single point with band energies (16 atoms, 12 k-points, bands at 4 k-points): 25 s on 16 vCPUs (Intel Xeon).", "r²SCAN single point (16 atoms, 3×3×3 k-mesh): 13 s on 4 vCPUs (Intel Xeon).", "r²SCAN single point (16 atoms, 96 k-points): 9 s on 16 vCPUs (Intel Xeon).", "r²SCAN single point with band energies (16 atoms, 3×3×3 k-mesh, bands at 55 k-points): 9 s on 16 vCPUs (Intel Xeon).", "r²SCAN single point with band energies (16 atoms, 3×3×3 k-mesh, bands at 5 k-points): 15 s on 4 vCPUs (Intel Xeon).", "r²SCAN+SOC single point with band energies (16 atoms, 3×3×3 k-mesh, with a search for the band edges over many further k-points): 24 s on 16 vCPUs (Intel Xeon).", "Together these used 20 vCPU-minutes.", "Of these, the runs added for a study of the band edges with spin–orbit coupling (methods run: r²SCAN, r²SCAN+SOC) used 13 vCPU-minutes.", "A calculation may also rest on runs that weren't added for it."]}}